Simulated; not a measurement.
{"formula": "BaCaZnF6", "space_group": "Imma", "property": "relaxed structure and formation energy", "method": {"name": "r²SCAN", "program": "dft", "known_error": "On oxides and halides in our tests, it missed measured formation enthalpies by 0.07 eV per atom and volumes by 1% on average. Its competing phases and elements may have used one too. Put on one zero, their energies agreed within 0.13 meV per atom in nine of ten, but about one magnetic run in fifty ended in another state."}, "notes": ["A learned potential took the relaxation's first steps, and DFT finished it. No distortion of lower symmetry was looked for, except any that an order of spins or orbitals brings, so the crystal may be unstable against one.", "The hull is built from a list of measured and predicted phases of these elements, in the same method. Most of those were relaxed by a learned potential and then loosely by DFT, which in a few left the potential's cell as it was.", "A label such as F1 counts that element's sites, in the structure's order.", "The formation energy is relative to bcc Ba, fcc Ca, hcp Zn and F₂ molecules.", "Our list of phases has no other structure of this formula, so none was compared.", "The gap of a halide in r²SCAN is typically 25 to 35% too narrow, by our tests."], "structure": {"cell": {"a": 7.146, "b": 7.309, "c": 10.106}, "sites": [["Ba", "4e", 0, 0.25, 0.5859], ["Ca", "4a", 0, 0, 0], ["Zn", "4c", 0.25, 0.25, 0.25], ["F", "4e", 0, 0.25, 0.1511], ["F", "4e", 0, 0.25, 0.8663], ["F", "16j", 0.201, 0.0568, 0.3845]], "relaxed_in": "r²SCAN", "before_relaxation": {"source": "a calculated one from the Alexandria database", "space_group": "Imma", "cell": {"a": 7.312, "b": 7.371, "c": 10.282}, "sites": [["Ba", "4e", 0, 0.25, 0.5869], ["Ca", "4a", 0, 0, 0], ["Zn", "4c", 0.25, 0.25, 0.25], ["F", "4e", 0, 0.25, 0.15], ["F", "4e", 0, 0.25, 0.8667], ["F", "16j", 0.2013, 0.0556, 0.3847]]}}, "values": {"formation_energy_eV_per_atom": -3.628, "energy_above_hull_meV_per_atom": 61, "cohesive_energy_eV_per_atom": 4.84, "band_gap_eV": 5.53, "gap_is_direct": false, "least_direct_gap_eV": 5.55, "density_g_per_cm3": 4.49, "volume_Å3_per_atom": 14.66, "magnetic_order": "none", "dimensions_of_bonding": 3, "is_polar": false, "nearest_neighbours_Å": {"Zn–F": 1.99, "Ca–F": 2.27, "Ba–F": 2.68}, "neighbours": {"Ba": "9 F (4 at 2.68, 1 at 2.83 and 4 at 2.86 Å) [2 more F at 3.61 Å]", "Ca": "8 F (2 at 2.27, 2 at 2.38 and 4 at 2.47 Å)", "Zn": "6 F (4 at 1.99 and 2 at 2.05 Å) [ZnF₆ octahedron, angles 80 to 100°]", "F1": "2 Zn at 2.05 Å (122° apart) and 2 Ca at 2.38 Å", "F2": "2 Ca at 2.27 Å (107° apart) and 1 Ba at 2.83 Å", "F3": "1 Zn at 1.99 Å, 1 Ca at 2.47 Å and 2 Ba at 2.68 and 2.86 Å"}, "shortest_distances_of_other_pairs_Å": {"Zn–Zn": 3.57, "Ca–Zn": 3.59, "Ca–Ca": 3.65, "Ba–Zn": 3.84}, "lowest_mixture_of_other_formulas": [{"formula": "Ba6Zn7F26", "space_group": "C2/m", "share_of_atoms": 0.619, "formation_energy_eV_per_atom": -3.351, "structure_is_from": "the Materials Project"}, {"formula": "CaF2", "space_group": "Fm-3m", "share_of_atoms": 0.333, "formation_energy_eV_per_atom": -4.245, "structure_is_from": "the Materials Project"}, {"formula": "BaF2", "space_group": "Fm-3m", "share_of_atoms": 0.048, "formation_energy_eV_per_atom": -4.183, "structure_is_from": "the Materials Project"}], "energy_above_that_mixture_meV_per_atom": 61}, "notes_on_the_results": {"notes": ["Through its 9 F, Ba shares faces with 2 Ba, edges with 4 Ca and 2 Zn, and corners with 2 Ca and 4 Zn. Through its 8 F, Ca shares edges with 4 Ba, 2 Ca and 4 Zn, and corners with 2 Ba. Through its 6 F, Zn shares edges with 2 Ba and 4 Ca, and corners with 4 Ba and 2 Zn (Zn–F–Zn 122°).", "No moments survive from a start with parallel spins.", "The band gap is indirect, from the zone-boundary point k = (0, 0, 1) to Γ. The least direct gap lies at Γ. Here k is in the reciprocal axes of the conventional cell."]}, "run_times": {"relaxation_and_ground_state": ["The learned potential PET-MAD, first guess at the structure, which DFT may not use (18 atoms): 11 s on 4 vCPUs (AMD EPYC).", "r²SCAN single point, 2 runs (18 atoms): 19 s (48 k-points, spin-polarised) and 21 s (144 k-points) on 4 vCPUs (AMD EPYC).", "r²SCAN relaxation (18 atoms, 48 k-points, 5 steps): 10 s on 16 vCPUs (AMD EPYC).", "r²SCAN single point with band energies (18 atoms, 48 k-points, bands at 54 k-points): 12 s on 16 vCPUs (AMD EPYC).", "r²SCAN single point with band energies (18 atoms, 48 k-points, bands at 8 k-points): 15 s on 4 vCPUs (AMD EPYC).", "Together these used 10 vCPU-minutes."]}}